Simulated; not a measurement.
{"material": "amorphous Al₅₀Ti₅₀ oxide", "nominal_atomic_percent": {"Al": 18.18, "O": 63.64, "Ti": 18.18}, "how_its_cells_were_made": "The learned potential PET-MAD-S 1.6 cooled 6 melts of about 99 atoms (starting temperature 3100 to 3400 K) at 67 to 75 K/ps, with its pressure corrected to DFT's, to 45% of their starting temperature, and then to 300 K in a few ps. VASP, in r²SCAN+rVV10 without spin, then relaxed each glass's atoms and volume at 0 K. Springs kept the hot anions from pairing. So fast a quench leaves more disorder than a real glass has, and the composition may really crystallise or unmix.", "cell": "Number 2 of 6. One cell's values scatter about the glass's.", "atoms_in_the_cell": {"Al": 18, "O": 63, "Ti": 18}, "structure": {"method": "A learned potential's quench, last relaxed in r²SCAN+rVV10 by our DFT code.", "cubic_cell_side_angstrom": 10.117, "positions_angstrom": {"Al": [[9.22, 0.43, 2.56], [9.27, 1.77, 6.95], [8.1, 6.02, 2.81], [6.61, 1.31, 1.22], [5.87, 6.4, 9.03], [3.47, 8.63, 3.0], [7.64, 3.06, 3.41], [7.71, 4.52, 7.48], [1.7, 9.73, 7.28], [8.93, 7.82, 0.79], [10.06, 4.66, 5.11], [2.16, 7.12, 5.4], [5.13, 9.14, 0.5], [5.7, 4.19, 1.46], [7.23, 6.53, 5.91], [4.1, 6.4, 1.31], [1.26, 0.16, 4.37], [2.88, 4.53, 3.36]], "O": [[6.28, 2.75, 4.49], [7.32, 6.25, 8.08], [9.17, 5.95, 1.18], [1.9, 1.2, 0.47], [7.68, 2.68, 7.39], [6.33, 4.94, 6.2], [3.75, 6.44, 5.91], [6.16, 0.1, 7.27], [1.33, 4.01, 9.1], [7.15, 4.49, 2.48], [4.75, 8.45, 4.25], [2.23, 1.44, 7.56], [7.93, 1.63, 2.42], [0.55, 7.85, 1.2], [6.05, 7.8, 6.6], [3.42, 8.87, 10.02], [2.3, 6.18, 3.88], [8.71, 4.36, 8.96], [2.13, 8.72, 4.23], [2.81, 2.78, 2.55], [1.45, 3.86, 4.35], [9.96, 1.69, 8.66], [5.29, 2.55, 7.31], [5.91, 8.19, 9.28], [4.92, 7.9, 1.87], [9.25, 3.54, 3.86], [3.88, 3.68, 4.77], [0.51, 6.49, 8.93], [5.27, 2.38, 2.16], [1.19, 8.05, 6.67], [6.33, 3.09, 0.09], [9.21, 9.75, 1.03], [0.98, 9.35, 8.93], [0.62, 1.25, 3.01], [3.39, 9.25, 6.83], [8.63, 10.06, 7.5], [6.34, 9.77, 1.8], [2.65, 7.44, 1.87], [7.03, 6.71, 4.15], [4.27, 4.98, 2.33], [7.15, 9.39, 4.55], [2.57, 1.42, 4.81], [1.47, 4.86, 1.94], [1.03, 5.78, 6.08], [7.49, 0.89, 9.68], [9.67, 9.41, 3.87], [5.6, 5.72, 0.48], [8.76, 5.32, 6.24], [3.55, 3.07, 9.82], [4.71, 5.36, 8.18], [5.01, 0.84, 0.04], [8.55, 8.32, 9.24], [3.64, 0.26, 2.49], [9.7, 6.07, 3.74], [8.52, 7.86, 6.4], [7.73, 7.62, 2.04], [8.28, 1.32, 5.46], [2.95, 4.0, 7.12], [0.5, 0.33, 6.02], [9.92, 3.18, 1.09], [4.99, 0.81, 5.11], [0.27, 3.08, 6.34], [2.99, 6.18, 9.94]], "Ti": [[9.29, 0.04, 9.34], [4.33, 2.04, 3.9], [0.65, 3.08, 2.66], [6.44, 1.76, 6.03], [9.92, 4.73, 10.07], [3.49, 1.59, 1.2], [2.06, 2.79, 5.96], [4.49, 4.91, 6.31], [6.1, 1.92, 8.85], [6.41, 8.37, 3.19], [8.73, 9.57, 5.46], [1.95, 7.9, 10.04], [0.97, 6.49, 2.53], [1.6, 2.16, 9.1], [7.21, 8.66, 7.89], [4.91, 9.19, 6.0], [3.15, 4.59, 8.96], [10.08, 6.75, 7.23]]}}, "density": {"method": "The volume that VASP's r²SCAN+rVV10 gave after the learned potential's quench.", "known_error": "It was 4% from the measured density (root mean square) in 45 oxide glasses and dense films.", "g_per_cm3": 3.78}, "thermal_conductivity": {"method": "Calculated by the harmonic theory of Allen and Feldman, in r²SCAN+rVV10 without spin, by our plane-wave PAW DFT code. That relaxed the cell's atoms again at its volume, to 0.003 eV/Å, and found its force constants by perturbation theory, at 500 eV and Γ. They were interpolated to 4×4×4 wavevectors, with the long-ranged forces of the Born charges. A mode's diffusivity sums its couplings to the others by the heat flux, and we gave that sum's delta function a Gaussian's standard deviation of 1.4 meV, which is four spacings of the lower half of the modes. The modes have Bose–Einstein statistics, and the structure is frozen at every temperature. Anharmonicity, the long free paths of sound waves, any electrons' heat and a film's interfaces are left out.", "known_error": "It usually reads low, and it failed its check on films. For about 55 bulk oxide glasses at room temperature, it gave a median 0.8 of the measured value, and 0.65 to 1.1 for eight in ten. About a quarter of those were measured as diffusivities, which we multiplied by our own heat capacities. For 19 oxide and nitride films the median was 0.8 too, but that range was 0.5 to 1.6, and it predicted the changes between one laboratory's films no better than assuming none. In–Zn and In–Ga–Zn oxides read 0.45 to 0.75, and no oxide of Hf or Zr could be checked. Other temperatures are nearly unchecked, and the cold values can be much lower still, as Si₃N₄'s was at 100 K.", "cautions": ["Some of these results are doubtful; see the notes after them."], "at_300_k_w_per_m_k": 1.39, "along_x_y_and_z_at_300_k_w_per_m_k": [1.41, 1.37, 1.4], "by_temperature_w_per_m_k": {"100 K": 0.547, "150 K": 0.857, "200 K": 1.09, "250 K": 1.27, "300 K": 1.39, "400 K": 1.55, "500 K": 1.64, "600 K": 1.7}, "notes_on_the_results": {"cautions": ["In this cell, halving or doubling the Gaussian changes the value at 100 K by 10%."]}}, "dielectric_response": {"method": "Perturbation theory in r²SCAN+rVV10 by our DFT code, on a shifted 2×2×2 mesh, with the ions' part from the harmonic modes at Γ. One soft mode can dominate that part in a cell.", "known_error": "These weren't themselves checked against measurements. In 356 oxide cells both constants were a median 2% above those of a method in VASP, whose static constant erred by about 25% against measured oxides. That one was 1.6 to 1.8 times too high for five of nine films with much La or Zr, and only 0.4 to 0.6 of the four highest measured constants, those of Nb₂O₅, SrTa₂O₆, LaLuO₃ and a bismuth borate.", "electronic_dielectric_constant": 4.4, "static_dielectric_constant": 18.1, "mean_born_charges_e": {"Al": 3.19, "O": -2.25, "Ti": 4.69}}, "run_times": ["r²SCAN+rVV10 relaxation, perturbation theory with a field and Allen–Feldman sums in our DFT code (99 atoms): 342 s on 16 vCPUs (AMD EPYC)."]}